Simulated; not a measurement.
{"formula": "NaFe3V3O12", "space_group": "P1", "property": "magnetic ground state among collinear orders", "method": {"name": "r²SCAN+U (U = 2.5 eV on Fe and 1 eV on V)", "program": "dft", "known_error": "On oxides and halides with a U in our tests, it told rightly whether a magnet has a net moment or is an antiferromagnet in 158 of 184, missed measured ordered moments by 0.3 μB on average, and gave an order to 10 of 11 that really have none. Its competing phases and elements may have used any of our builds. Put on one zero, their energies agreed within 0.13 meV per atom in nine of ten, but about one magnetic run in fifty ended in another state."}, "notes": ["The moments are spins alone, and a site's is that within a sphere whose radius is about 0.4 of its atom's shortest bond.", "A label such as Fe1 counts that element's sites, in the structure's order.", "In our tests on oxides, the gap in r²SCAN with a U missed measured ones by 0.5 eV on average, and was about as often too wide as too narrow."], "caution": "Some of these results are doubtful; see the notes after them.", "structure": {"cell": {"a": 6.787, "b": 8.186, "c": 9.853, "alpha": 105.84, "beta": 104.81, "gamma": 101.88}, "sites": [["Na", "1a", -0.0124, -0.0035, -0.0015], ["Na", "1a", 0.4568, 0.9573, 0.9029], ["Fe", "1a", 0.1317, 0.5301, 0.8389], ["Fe", "1a", 0.2375, 0.2064, 0.6532], ["Fe", "1a", 0.4727, 0.2663, 0.4294], ["Fe", "1a", 0.5611, 0.6828, 0.4669], ["Fe", "1a", 0.7846, 0.743, 0.2422], ["Fe", "1a", 0.8919, 0.421, 0.0504], ["V", "1a", 0.1131, 0.7642, 0.5738], ["V", "1a", 0.2806, 0.8103, 0.1868], ["V", "1a", 0.3968, 0.3813, 0.115], ["V", "1a", 0.622, 0.5612, 0.7785], ["V", "1a", 0.7436, 0.1423, 0.7115], ["V", "1a", 0.9211, 0.1941, 0.3201], ["O", "1a", 0.0291, 0.6882, 0.1844], ["O", "1a", 0.0955, 0.6525, 0.6919], ["O", "1a", 0.1695, 0.2409, 0.4613], ["O", "1a", 0.1816, 0.4471, 0.0316], ["O", "1a", 0.2164, 0.9897, 0.685], ["O", "1a", 0.2571, 0.7883, 0.0089], ["O", "1a", 0.2806, 0.71, 0.4872], ["O", "1a", 0.3185, 0.0265, 0.2768], ["O", "1a", 0.3368, 0.1696, 0.0267], ["O", "1a", 0.3884, 0.4436, 0.7965], ["O", "1a", 0.4273, 0.4109, 0.3005], ["O", "1a", 0.5027, 0.7491, 0.2685], ["O", "1a", 0.5227, 0.1979, 0.6128], ["O", "1a", 0.5915, 0.5204, 0.5896], ["O", "1a", 0.6455, 0.4919, 0.1041], ["O", "1a", 0.6659, 0.7727, 0.8659], ["O", "1a", 0.7042, 0.9301, 0.6309], ["O", "1a", 0.7414, 0.2443, 0.4002], ["O", "1a", 0.7582, 0.1739, 0.8957], ["O", "1a", 0.839, 0.971, 0.2165], ["O", "1a", 0.8324, 0.4977, 0.8695], ["O", "1a", 0.8653, 0.7263, 0.4353], ["O", "1a", 0.9477, 0.3033, 0.2003], ["O", "1a", 0.9877, 0.2522, 0.7038]], "relaxed_in": "r²SCAN+U (U = 2.5 eV on Fe and 1 eV on V)", "starting_structure": "a measured one from the Crystallography Open Database"}, "values": {"magnetic_order": "ferrimagnetic", "kind_of_order_is_decided_in_this_method": false, "net_moment_μB_per_formula_unit": 0.0, "site_moments_μB": {"Fe1": 3.4, "Fe2": 3.83, "Fe3": -3.98, "Fe4": -3.47, "Fe5": -3.84, "Fe6": 3.98, "V2": -0.04, "O3": 0.04, "O4": 0.09, "O5": 0.11, "O8": -0.07, "O10": 0.12, "O11": -0.09, "O12": -0.09, "O14": -0.09, "O18": -0.07, "O19": 0.08, "O20": -0.08, "O21": 0.08, "O22": -0.14, "O23": 0.06, "O24": 0.1}, "list_of_orders": [{"order": "spins opposed in none of the Fe4–Fe5 pairs at 3.07 Å, all of the Fe2–Fe3 pairs at 3.10 Å, none of the Fe1–Fe2 pairs at 3.11 Å, all of the Fe3–Fe4 pairs at 3.23 Å and all of the Fe2–Fe5 pairs at 4.56 Å", "energy_meV_per_magnetic_atom": -6.0}, {"order": "the ground state's order (spins opposed in none of the Fe4–Fe5 pairs at 3.07 Å, all of the Fe2–Fe3 pairs at 3.10 Å, none of the Fe1–Fe2 pairs at 3.11 Å, none of the Fe3–Fe4 pairs at 3.23 Å and all of the Fe2–Fe5 pairs at 4.56 Å)", "energy_meV_per_magnetic_atom": -5.8}, {"order": "spins opposed in none of the Fe4–Fe5 pairs at 3.07 Å, all of the Fe2–Fe3 pairs at 3.10 Å, none of the Fe1–Fe2 pairs at 3.11 Å, none of the Fe3–Fe4 pairs at 3.23 Å and none of the Fe2–Fe5 pairs at 4.56 Å", "energy_meV_per_magnetic_atom": -5.0}, {"order": "spins opposed in all of the Fe4–Fe5 pairs at 3.07 Å, all of the Fe2–Fe3 pairs at 3.10 Å, none of the Fe1–Fe2 pairs at 3.11 Å, all of the Fe3–Fe4 pairs at 3.23 Å and all of the Fe2–Fe5 pairs at 4.56 Å", "energy_meV_per_magnetic_atom": -0.4}, {"order": "parallel spins", "energy_meV_per_magnetic_atom": 0}]}, "ground_state": {"method": "r²SCAN+U", "program": "dft", "energy_above_hull_meV_per_atom": 13}, "notes_on_the_results": {"notes": ["A second start reached a lower form with another magnetic state, so the kind of order isn't decided.", "By their coarse meshes of k-points, the list's energies can be several meV off.", "Started from a learned potential's guess instead, DFT relaxes the crystal into another form, with space group P1 and 12.67 Å³ per atom, which is 9 meV per atom lower, and which the energy above the hull doesn't count. That form is antiferromagnetic, with moments of up to 3.97 μB within atomic spheres.", "Spins are parallel out to 3.07 Å, and opposed in all of the Fe2–Fe3 pairs at 3.12 Å and in all of the Fe5–Fe6 pairs at 3.13 Å.", "No state is clearly lower than this one, of those found from 53 collinear starts. The list's distances and energies, per Fe, are from rougher runs with fewer k-points, on the structure relaxed from parallel spins. With the two compared states relaxed and with the full k-points, this state lies 6.3 meV per Fe below parallel spins. The list leaves out further states, from −4.8 up.", "The electrons with a U may settle in several states, and this is the lowest that a search found in this cell."]}}